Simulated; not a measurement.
{"title": "Self-diffusion of Ta in Ta₂C, by Ta vacancies", "series": ["Guests in Ta₂C, on the Ta site"], "method": "Plane-wave PAW DFT in our DFT code, in a neutral periodic cell of the ideal crystal, of fixed size, at 0 K, with no zero-point energy or spin–orbit coupling. The learned potential PET-OMat-S 1.0 proposed starting structures, and gives none of the values. r²SCAN relaxed them with quicker settings: a 2×2×2 k-mesh, a smearing of 0.2 eV, coarser grids, larger cores for a host's late metals, and plane waves that fade out around 390 eV. r²SCAN's energies are single points at those structures, on a 6×6×6 mesh (interpolated from a coarser one) with that cutoff at 390 eV and a search for lower electronic and magnetic states, and are extrapolated from a smearing of 0.1 eV to none. PBEsol, RPBE and optB86b-vdW gave single points on the coarse mesh, with spin only where r²SCAN has moments and with those structures stretched to each one's own lattice, and take r²SCAN's correction for the mesh. Tantalum has 13 valence electrons.", "search": "The potential found 21 forms and tried 71 paths between them. r²SCAN then made 18 relaxations, screened the saddles that could matter by single points, and made 4 climbing-image elastic bands, from bent starts. No saddle's vibrations were calculated. The search allows one vacancy, within 5.5 Å of the guest, and at most one host atom on a wrong site, so it leaves out clusters of vacancies. This is diffusion through the perfect lattice, while in a real film grain boundaries are often much faster.", "definitions": "The guest is one marked atom of the host's. The migration barrier is the highest saddle of the lowest path found on which the guest can travel without end, over the defect's lowest form. The activation energy also has the cost of making the vacancy. A removed host atom goes to a reservoir at either of two limits. Each is where the host meets that pure element (body-centred cubic Ta; diamond) or, if that comes first, where the other element's vacancies cost nothing. Each method has its own limits, which are named as in r²SCAN. These are outer bounds, which ignore antisites, the host's other compounds and any that the guest would form. A relaxation volume is by how much the defect would swell the crystal at a fixed shape (which the bulk modulus also assumes), and directions are on the conventional cell's three axes.", "known_errors": "Against measurements, the main method's activation energies with equilibrium vacancies, taken at a pure element's chemical potential or midway between the two and not at these records' narrower limits, were 51% off on average (2.25 eV, and at worst 101% too high, for Mo in MoSi₂) for 10 cases in TiC, ZrC, NbC, NiAl, MoSi₂, TiSi₂, CoSi₂ and TiN, and 9 were too high. That misses our mark for the values. The other functionals erred alike. The cell's size and the search's limits explain a part. The rest, which wasn't tested, is probably that real samples are off stoichiometry, and diffuse by clusters of defects or along boundaries. So diffusion in a real film may be many decades faster. The barrier wasn't checked apart from the other terms. In tests, a final mesh 1.6 times as dense moved 9 barriers by 0.01 eV on average (0.4% of their size, and 0.03 eV at most), and 21 vacancies' formation energies by 0.03 eV on average (1.4% of their size, and 0.13 eV at most). Cells of twice the size moved 14 barriers by 0.09 eV on average (3.0% of their size, and 0.39 eV at most), and 12 vacancies' formation energies by 0.07 eV on average (2.3% of their size, and 0.29 eV at most). VASP in our DFT code's place moved 7 barriers by 0.01 eV on average (0.3% of their size, and 0.02 eV at most), and 4 vacancies' formation energies by 0.01 eV on average (0.3% of their size, and 0.02 eV at most). The search can miss a lower path or form. Of 53 routes that a test searched again, twice as hard and with other potentials, 4 ended with a saddle or a resting form over 0.1 eV lower, and 2 with one that much higher, by up to 23% of the barrier. ", "host": {"name": "Ta₂C", "structure": "anti-CdI₂ type", "space_group": "P-3m1 (164)", "r²SCAN lattice constants, Å": [3.11, 3.11, 4.942], "r²SCAN bulk modulus, GPa": 270, "supercell": "108 sites, at least 11.85 Å from their images", "formation energy, eV per atom": {"r²SCAN": -0.73, "PBEsol": -0.67, "RPBE": -0.66, "optB86b-vdW": -0.66}, "r²SCAN mean Bader charges, e": {"Ta": 1.0, "C": -2.01}, "r²SCAN chemical potentials, in eV from the pure elements'": {"Ta-rich": {"Ta": 0.0, "C": -2.19}, "C-rich": {"Ta": -1.1, "C": 0.0}}}, "values": {"migration barrier, eV": {"r²SCAN": 3.12, "PBEsol": 3.11, "RPBE": 3.01, "optB86b-vdW": 2.97}, "vacancy's formation energy, eV": {"against pure Ta": {"r²SCAN": 5.46, "PBEsol": 5.68, "RPBE": 5.16, "optB86b-vdW": 5.49}, "Ta-rich": {"r²SCAN": 5.46, "PBEsol": 5.68, "RPBE": 5.16, "optB86b-vdW": 5.49}, "C-rich": {"r²SCAN": 4.36, "PBEsol": 4.68, "RPBE": 4.17, "optB86b-vdW": 4.5}}, "activation energy with equilibrium vacancies, eV": {"Ta-rich": {"r²SCAN": 8.58, "PBEsol": 8.79, "RPBE": 8.17, "optB86b-vdW": 8.46}, "C-rich": {"r²SCAN": 7.48, "PBEsol": 7.79, "RPBE": 7.18, "optB86b-vdW": 7.47}}, "directions": "That barrier is for travel within the (0 0 1) plane or any equivalent. A vacancy that goes further than 5.5 Å from the guest wasn't tried, and might open more directions at that barrier."}, "rates": {"about": "Each is log₁₀ of a rate in s⁻¹, as ν exp(−E/kT) with that functional's energy. ν is 3 THz, the frequency in a sine-shaped well of the limiting hop's r²SCAN height, length and mass. That leaves out the entropy and the number of equivalent hops, which can add two or more decades, and an error of 0.1 eV is 0.75 decades at 400 °C.", "one vacancy's passages over the highest saddle": {"100 °C": {"r²SCAN": -29.7, "PBEsol": -29.5, "RPBE": -28.2, "optB86b-vdW": -27.6}, "400 °C": {"r²SCAN": -10.9, "PBEsol": -10.8, "RPBE": -10.1, "optB86b-vdW": -9.7}, "800 °C": {"r²SCAN": -2.2, "PBEsol": -2.1, "RPBE": -1.7, "optB86b-vdW": -1.5}}}, "the lowest form, in r²SCAN": {"form": "The guest is on a site of Ta, 0.02 Å from its centre. Empty site: Ta (5.4 Å from the guest).", "guest's nearest atoms' distances, Å": {"C": [2.19, 2.19, 2.2]}, "guest's moment, μB": 0.0, "relaxation volume, Å³": -2.5, "atoms around the guest (x y z from it, Å)": "C -1.54 -0.91 1.25; C -0.01 1.79 1.26; C 1.56 -0.91 1.25; Ta -1.54 0.88 -2.43; Ta 1.57 0.88 -2.44; Ta 0.01 -1.82 -2.44; Ta 1.55 0.89 2.50; Ta 0.01 -1.81 2.51; Ta 1.55 2.68 0.00; Ta -1.59 0.92 2.49; Ta -3.10 -0.05 -0.04; Ta -1.54 -2.71 -0.01; Ta 3.12 -0.01 0.00; Ta 1.56 -2.71 0.00; Ta -1.59 2.70 0.04"}, "the highest saddle, in r²SCAN": {"on a hop in which": "an atom of Ta moves 3.02 Å", "that atom's nearest atoms' distances, Å": {"Ta": [2.75, 2.75, 2.75, 2.75, 3.37, 3.37, 3.39, 3.39], "C": [2.87, 2.87, 2.88, 2.88]}, "guest's nearest atoms' distances, Å": {"C": [2.13, 2.2, 2.22]}, "guest's moment, μB": 0.0, "relaxation volume, Å³": -2.9, "atoms around the guest (x y z from it, Å)": "C -1.53 -0.84 1.22; C 1.59 -0.86 1.25; C 0.06 1.83 1.25; Ta -1.51 0.87 -2.42; Ta 0.14 -1.74 -2.47; Ta 0.01 -1.77 2.47; Ta 1.61 0.95 -2.43; Ta 1.55 -2.66 0.02; Ta -3.09 0.12 0.04; Ta -1.50 0.97 2.52; Ta 1.60 0.92 2.50; Ta -1.49 2.74 0.00; Ta 3.16 0.03 0.01; Ta 1.61 2.73 0.01; Ta -2.27 -2.20 -1.21"}, "path": {"about": "Energies here are r²SCAN's with the quicker settings, over form A, which is the lowest with the final ones. These hops can be repeated without end, and each round advances the guest by 1.56 Å along [0 1 0] on average.", "forms": {"A": {"energy, eV": 0.0, "form": "The guest is on a site of Ta, 0.02 Å from its centre. Empty site: Ta (5.4 Å from the guest)."}, "B": {"energy, eV": 0.0, "form": "The guest is on a site of Ta, 0.01 Å from its centre. Empty site: Ta (4.3 Å from the guest)."}, "C": {"energy, eV": 0.0, "form": "The guest is on a site of Ta, 0.06 Å from its centre. Empty site: Ta (3.1 Å from the guest)."}, "D": {"energy, eV": 0.0, "form": "The guest is on a site of Ta, 0.0 Å from its centre. Empty site: Ta (3.0 Å from the guest)."}}, "hops": [{"from": "B", "to": "C", "in which": "an atom of Ta moves 3.02 Å", "top, eV": 3.16}, {"from": "C", "to": "D", "in which": "an atom of Ta moves 3.02 Å", "top, eV": 3.16}, {"from": "D", "to": "D", "in which": "the guest moves 3.02 Å", "top, eV": 3.16}, {"from": "D", "to": "C", "in which": "an atom of Ta moves 3.02 Å", "top, eV": 3.16}, {"from": "C", "to": "B", "in which": "an atom of Ta moves 3.02 Å", "top, eV": 3.16}]}, "run_times": ["r²SCAN relaxation of the perfect supercell, in our DFT code (108 atoms): 64 s on 16 vCPUs (AMD EPYC).", "r²SCAN single points at the full cutoff, on the fine mesh with a search for lower electronic states, and on the coarse mesh, in our DFT code, 7 runs (107 to 108 atoms): 641 to 899 s each on 16 vCPUs (AMD EPYC).", "single points in PBEsol, RPBE, optB86b-vdW, in our DFT code, 3 runs (107 to 108 atoms): 102 to 627 s each on 8 vCPUs (AMD EPYC).", "relaxations of a reference crystal or molecule in each functional, in our DFT code, 6 runs (1 to 8 atoms): 4 to 23 s each on 8 vCPUs (AMD EPYC).", "a search for forms and paths with the learned potential PET-OMat-S 1.0, which only proposes structures (107 atoms): 542 s on 8 vCPUs (AMD EPYC).", "a stretch of the search for the lowest path, which is many r²SCAN relaxations and elastic bands, in our DFT code, 2 runs (107 atoms): 118 to 3,354 s each on 16 vCPUs (AMD EPYC).", "a search for single sites' forms with the learned potential PET-OMat-S 1.0, which only proposes structures (107 atoms): 214 s on 4 vCPUs (Intel Xeon).", "r²SCAN relaxations of one site, in our DFT code (107 atoms): 220 s on 8 vCPUs (AMD EPYC)."]}